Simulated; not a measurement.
{"property": "formation energy and charge levels of a defect in a 2D semiconductor or insulator", "host": "monolayer MoS₂ (2H)", "formula": "MoS2", "defect": "an adatom of H", "symbol": "H_ad", "series": ["Adatoms on monolayer MoS₂, with what is put in changing", "Monolayers with H as an adatom, with the host changing", "H_ad in monolayer MoS₂, with the biaxial strain changing"], "method": "Plane-wave PAW DFT in our DFT code, on a free-standing monolayer that repeats only in its plane, with no symmetry and no vibrations. r²SCAN+rVV10 made 90 rough relaxations in a cell of 48 sites at one k-point, from different sites, remade bonds, random moves and net spins, and from the lowest neutral shapes among 120 relaxations in the learned potential PET-MAD and in another. r²SCAN+rVV10 relaxed the lowest few at each charge in the main cell of 108 sites at Γ, and HSE06, which has no dispersion here, relaxed the lowest few of those, and each charge's shape at the next. r²SCAN+rVV10 also tried HSE06's lowest. rev-vdW-DF2 relaxed only r²SCAN+rVV10's lowest, or failing that HSE06's. Each of these three functionals has its own lattice, which is held. Forces were brought under 0.025 eV/Å. The charges from −2 to +2 were tried. The screened hybrid is a single point on HSE06's structure. It is r²SCAN with a share of exact exchange that follows the sheet's calculated screening, from 6% at short range to 100% at long range. Spin–orbit coupling is only in the values that name it, which are single points with any moment along the normal. Each listed charge's lowest state in the main cell was tested by our DFT code's search for lower electronic states. A charged cell is corrected to a lone defect by our own form of the dielectric-slab correction (after Komsa and others, Phys. Rev. X 4, 031044), with r²SCAN+rVV10's static polarisabilities and the far atoms' potentials. The large cell has 243 sites.", "lab_check_and_known_error": "This kind missed its lab check for levels, sites and ionisation energies, and passed it for the type of doping. The levels were measured by tunnelling in Mo and W dichalcogenides on substrates, while these sheets are free, and are themselves uncertain by 0.1 to 0.35 eV. With spin–orbit shifts added, HSE06's one-electron levels missed 21 measured depths by 0.30 eV on average (14% of the gap, against a mark of 10%), mostly by being shallower, and ordered 87% of clearly different pairs rightly. Its charge transition levels missed 12 by 0.29 eV (15%), the screened hybrid's by 0.27 (14%), and both ordered only 55% rightly. HSE06 had the measured type of doping in 24 of 26 cases, and the site, shape or spin in 10 of 14, some of them measured on thicker crystals, and two hosts' ionisation energies missed by 3% on average. Before doubtful measurements were set aside those were 25 of 29, 10 of 15 and, for three hosts, 6%. No formation energy was checked against a measurement. In r²SCAN+rVV10, and mostly in Mo and W dichalcogenides, a cell about twice as large moved formation energies and levels by 0.02 eV on average (under 1% of the mean energy or gap), though a shallow carrier's can move by 0.2. In that functional VASP repeated 49 formation energies to 0.02 eV on average (0.7% of their mean size), and 99 levels to under 0.01 eV (0.3% of the gap). In 59 cases from across this kind, a search with three times the starts found an HSE06 state that was over 0.1 eV lower (4% of a typical gap) at 10 of 195 charges, by up to 0.85 eV, though at none in a Mo or W dichalcogenide.", "definitions": "A defect counts as named while its guests stay near their sites and no other atom leaves its own by most of a bond. Other defects of the same atoms, such as swaps, weren't searched in full. Charge transition levels are thermodynamic, between the lowest shapes and spins found at each charge, and include the weakly screened energy of charging a sheet in vacuum. Of the band gaps, only the screened hybrid's and G₀W₀'s have that energy too, so a level just beyond another method's edge (a negative depth) can be inside a free sheet's gap. The screened hybrid's depths can be a few tenths of an eV too large, as its gap is mostly wider than G₀W₀'s and lacks spin–orbit coupling. A substrate or a dielectric would narrow the gap, and make donors and acceptors shallower. A carrier spreads over the cell if its mean weight on the outer half of the atoms is over 60% of that on all. A charge that is only such a carrier isn't counted, and a method that doesn't hold a charge has no value for its levels. A defect that is positive at mid-gap acts as a donor, and one that is negative as an acceptor, while a neutral one may still be a deep trap. There two charges are given where a level lies within 0.1 eV, and a neutral defect's spread carrier counts as given up. The screening length is 2π times the in-plane polarisability. One-electron levels are Kohn–Sham eigenvalues above that method's valence band, aligned by the far atoms with no charge correction. They're among the ten bands on either side of the last filled one, less those that spread over the cell. Without spin or spin–orbit coupling each holds two electrons. HSE06's solid reservoirs have r²SCAN+rVV10's cells, which are scaled to its own minimum unless they hold layers, chains or molecules. In a limit that is rich in one of the host's elements, the monolayer sets the other's, and no further compound is considered. A method in which the monolayer is unstable against its elements has no such limits. Heights count from the bent sheet, and nearest atoms are in Å from the defect's middle, with z along the normal. Moments are Hirshfeld's. A small v is a vacancy.", "notes": ["At the charge +2, r²SCAN+rVV10 didn't hold a further hole at the defect.", "At the charge -2, r²SCAN+rVV10 didn't hold a further electron at the defect.", "In HSE06 the charge -1 is stable over less than 0.15 eV, which is within the method's error."], "host_values": {"lattice_constants_Å": {"HSE06": [3.15], "r²SCAN+rVV10": [3.172], "rev-vdW-DF2": [3.17]}, "bonds_in_HSE06_Å": {"Mo–S": [2.39]}, "band_gap_eV": {"HSE06": 2.22, "screened hybrid": 2.75, "r²SCAN+rVV10": 1.77, "rev-vdW-DF2": 1.73, "r²SCAN+rVV10 with spin–orbit coupling": 1.73, "G₀W₀ from r²SCAN, on HSE06's structure": 2.49}, "valence_band_from_the_vacuum_eV": {"HSE06": -6.38, "screened hybrid": -6.66, "r²SCAN+rVV10": -6.16, "rev-vdW-DF2": -6.16, "r²SCAN+rVV10 with spin–orbit coupling": -6.12}, "static_screening_length_in_r²SCAN+rVV10_Å": 42.2, "formation_energy_eV_per_formula_unit": {"HSE06": -2.92, "r²SCAN+rVV10": -2.78, "rev-vdW-DF2": -2.68}}, "formation_energy_when_neutral_eV": {"from H₂ gas": {"HSE06": 1.6, "r²SCAN+rVV10": 1.57, "rev-vdW-DF2": 1.63, "r²SCAN+rVV10 in the large cell": 1.58}}, "energy_released_as_the_free_neutral_atom_joins_the_sheet_eV": {"HSE06": 0.67, "r²SCAN+rVV10": 0.76, "rev-vdW-DF2": 0.8, "r²SCAN+rVV10 in the large cell": 0.76}, "charge_with_the_Fermi_level_at_mid_gap": {"HSE06": "+1", "screened hybrid": "+1", "r²SCAN+rVV10": "+1", "rev-vdW-DF2": "+1"}, "charges_stable_within_the_gap": {"HSE06": [1, 0, -1], "screened hybrid": [1, 0, -1]}, "charge_transition_levels": [{"transition": "(+1/0)", "from_the_vacuum_eV": {"HSE06": -5.08, "screened hybrid": -5.13, "r²SCAN+rVV10": -5.13, "rev-vdW-DF2": -5.17, "r²SCAN+rVV10 with spin–orbit coupling": -5.13, "r²SCAN+rVV10 in the large cell": -5.13}, "above_the_valence_band_eV": {"HSE06": 1.3, "screened hybrid": 1.53, "r²SCAN+rVV10": 1.03, "rev-vdW-DF2": 0.99, "r²SCAN+rVV10 with spin–orbit coupling": 0.99, "r²SCAN+rVV10 in the large cell": 1.03}, "below_the_conduction_band_eV": {"HSE06": 0.93, "screened hybrid": 1.22, "r²SCAN+rVV10": 0.74, "rev-vdW-DF2": 0.74, "r²SCAN+rVV10 with spin–orbit coupling": 0.74, "r²SCAN+rVV10 in the large cell": 0.74}}, {"transition": "(0/-1)", "from_the_vacuum_eV": {"HSE06": -4.25, "screened hybrid": -4.27, "r²SCAN+rVV10": -4.32, "rev-vdW-DF2": -4.51, "r²SCAN+rVV10 with spin–orbit coupling": -4.32, "r²SCAN+rVV10 in the large cell": -4.33}, "above_the_valence_band_eV": {"HSE06": 2.13, "screened hybrid": 2.39, "r²SCAN+rVV10": 1.84, "rev-vdW-DF2": 1.65, "r²SCAN+rVV10 with spin–orbit coupling": 1.8, "r²SCAN+rVV10 in the large cell": 1.83}, "below_the_conduction_band_eV": {"HSE06": 0.09, "screened hybrid": 0.36, "r²SCAN+rVV10": -0.07, "rev-vdW-DF2": 0.08, "r²SCAN+rVV10 with spin–orbit coupling": -0.07, "r²SCAN+rVV10 in the large cell": -0.06}}], "agreement_of_the_methods": "HSE06, r²SCAN+rVV10 and rev-vdW-DF2 agree on the sign of the formation energy from the elements, and span 0.06 eV, or 4% of the largest. HSE06, screened hybrid, r²SCAN+rVV10 and rev-vdW-DF2 agree on its charge at mid-gap. From the vacuum, the 4 functionals' (+1/0) levels span 0.09 eV, or 4% of HSE06's gap. From the vacuum, the 4 functionals' (0/-1) levels span 0.26 eV, or 12% of HSE06's gap.", "states": [{"charge": 1, "method": "HSE06", "net_spin_μB": 0, "structure": "One H lies 1.26 Å beyond the sheet's outer plane of atoms, in line with a site of S along the normal, with 1 S at 1.35 Å.", "Bader_charges_e": ["H +0.11"], "one_electron_levels_in_the_gap_eV": {"HSE06": [], "r²SCAN+rVV10 with spin–orbit coupling": []}, "charge_correction_eV": 0.81, "nearest_atoms": ["H 0.00 0.00 2.82", "S 0.00 0.00 1.47", "Mo -1.62 0.93 0.02", "Mo 1.62 0.93 0.02", "Mo 0.00 -1.87 0.02", "S -3.18 0.00 1.56", "S -1.59 2.76 1.57", "S -1.59 -2.76 1.56", "S 1.59 2.76 1.57", "S 1.60 -2.76 1.57", "S 3.18 0.00 1.57"]}, {"charge": 0, "method": "HSE06", "net_spin_μB": 1, "structure": "One H lies 1.11 Å beyond the sheet's outer plane of atoms, leaning from its nearest atom, with 1 S at 1.38 Å.", "largest_moments_μB": ["Mo 0.67", "S 0.11", "H 0.07"], "Bader_charges_e": ["H +0.03"], "one_electron_levels_in_the_gap_eV": {"HSE06": ["0.64: up, filled, 55% on Mo, 36% on S, 8% on H", "2.10: down, empty, 55% on Mo, 36% on S, 8% on H"], "r²SCAN+rVV10 with spin–orbit coupling": ["0.74: filled", "1.57: empty"]}, "nearest_atoms": ["H 0.00 0.00 2.70", "S -0.87 0.50 1.75", "S 2.21 0.56 1.58", "S 0.62 -2.20 1.58", "Mo 0.61 1.47 0.07", "Mo -0.96 -1.27 0.07", "S 0.60 3.32 1.58", "S -2.57 -2.17 1.58", "Mo 2.18 -1.26 0.03"], "next_states_found": [{"higher_by_eV": {"HSE06": 0.29}, "net_spin_μB": 1, "structure": "One H lies 1.21 Å beyond the sheet's outer plane of atoms, in line with a site of S along the normal, with 1 S at 1.35 Å."}]}, {"charge": -1, "method": "HSE06", "net_spin_μB": 0, "structure": "One H lies 1.11 Å beyond the sheet's outer plane of atoms, leaning from its nearest atom, with 1 S at 1.40 Å. Of the host's atoms, these have drawn apart: Mo–S from 2.39 to 2.86 Å.", "Bader_charges_e": ["H -0.05"], "one_electron_levels_in_the_gap_eV": {"HSE06": ["1.32: filled, 59% on Mo, 34% on S, 7% on H"], "r²SCAN+rVV10 with spin–orbit coupling": ["1.27 (×2): filled"]}, "charge_correction_eV": 0.76, "nearest_atoms": ["H 0.00 0.00 2.70", "S -0.96 0.55 1.85", "S 2.06 0.64 1.59", "S 0.48 -2.11 1.59", "Mo 0.44 1.53 0.10", "Mo -1.11 -1.15 0.10", "Mo 2.04 -1.18 0.04", "S 0.42 3.40 1.58", "S -2.74 -2.07 1.58"]}], "lowest_neutral_shapes_of_the_search": [{"method": "r²SCAN+rVV10, roughly, in the small cell", "above_the_lowest_eV": 0.0, "net_spin_μB": 1, "structure": "One H lies 1.11 Å beyond the sheet's outer plane of atoms, leaning from its nearest atom, with 1 S at 1.39 Å."}, {"method": "r²SCAN+rVV10, roughly, in the small cell", "above_the_lowest_eV": 0.32, "net_spin_μB": 1, "structure": "One H lies 0.51 Å beyond the sheet's outer plane of atoms, leaning from its nearest atom, with 1 S at 1.36 Å. Of the host's atoms, these have drawn apart: Mo–S from 2.40 to 3.00 Å."}, {"method": "r²SCAN+rVV10, roughly, in the small cell", "above_the_lowest_eV": 0.33, "net_spin_μB": 1, "structure": "One H lies 1.22 Å beyond the sheet's outer plane of atoms, in line with a site of S along the normal, with 1 S at 1.35 Å."}], "run_times": ["r²SCAN+rVV10 single point in our DFT code (48 atoms): 16 s on 4 vCPUs (AMD EPYC).", "r²SCAN+rVV10 rough relaxations of the search, up to eight in turn, in our DFT code, 18 runs (49 atoms): 31 to 1,665 s each on 4 vCPUs (AMD EPYC).", "relaxations with a learned potential, and not DFT (49 atoms): 8 s on one shared H100.", "relaxations with the learned potential PET-MAD, and not DFT (49 atoms): 161 s on 16 vCPUs (AMD EPYC).", "r²SCAN+rVV10 single point in our DFT code, 5 runs (108 to 109 atoms): 27 to 46 s each on 16 vCPUs (AMD EPYC).", "r²SCAN+rVV10 relaxation in our DFT code, 10 runs (109 atoms): 35 to 293 s each on 16 vCPUs (AMD EPYC, Intel Xeon).", "HSE06 single point in our DFT code (108 atoms): 13 s on one H200.", "HSE06 relaxation in our DFT code, 7 runs (109 atoms): 88 to 619 s each on 16 vCPUs (AMD EPYC).", "HSE06 search for a lower electronic state in our DFT code, 3 runs (109 atoms): 996 to 1,602 s each on 16 vCPUs (AMD EPYC).", "r²SCAN+rVV10 search for a lower electronic state in our DFT code, 3 runs (109 atoms): 140 to 258 s each on 16 vCPUs (AMD EPYC).", "screened hybrid single point in our DFT code (108 atoms): 24 s on one H200.", "screened hybrid single point with a search for a lower electronic state in our DFT code, 3 runs (109 atoms): 818 to 2,445 s each on 16 vCPUs (AMD EPYC).", "rev-vdW-DF2 single point in our DFT code (108 atoms): 30 s on 16 vCPUs (AMD EPYC).", "rev-vdW-DF2 relaxation with a search for a lower electronic state in our DFT code, 3 runs (109 atoms): 47 to 132 s each on 16 vCPUs (AMD EPYC).", "r²SCAN+rVV10 spin–orbit single point in our DFT code (108 atoms): 11 s on one H200.", "r²SCAN+rVV10 spin–orbit single point with a search for a lower electronic state in our DFT code, 3 runs (109 atoms): 135 to 335 s each on 32 vCPUs (AMD EPYC).", "r²SCAN+rVV10 single point in our DFT code (243 atoms): 13 s on one H100.", "r²SCAN+rVV10 relaxation in our DFT code, 3 runs (244 atoms): 81 to 205 s each on 32 vCPUs (AMD EPYC)."]}